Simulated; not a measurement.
{"formula": "AgCuGaF6", "space_group": "C2/c", "property": "effective masses", "method": {"name": "r²SCAN without spin–orbit coupling or phonons, as the bare bands' conductivity masses, averaged over each edge's carriers at 300 K", "program": "The DFT code and BoltzTraP2 26.3.1", "known_error": "We have no test on magnets or on bands as narrow as its electrons' and holes', whose masses depend strongly on the functional, and whose real carriers often hop as small polarons."}, "notes": ["A carrier's mass is the harmonic mean over directions.", "The distance to the next band is the least at one k-point, among the states within 0.1 eV of the edge.", "The moments are held in their order, which a real crystal may have lost at 300 K. Another order, even of nearly the same energy, can halve or double a heavy mass.", "Values are capped at 50 mₑ. A heavier mass is only rough, and the interpolation's noise can make it far too light.", "Coordinates of k are in the reciprocal axes of the conventional cell.", "The remaining notes are on the crystal's structure and ground state.", "r²SCAN can choose the wrong magnetic order, or give one to a crystal that really has none."], "caution": "Some of these results are doubtful; see the notes after them.", "structure": {"cell": {"a": 5.409, "b": 8.794, "c": 10.287, "beta": 91.47}, "sites": [["Ag", "4a", 0, 0, 0], ["Cu", "4e", 0, 0.3309, 0.25], ["Ga", "4e", 0, 0.6686, 0.25], ["F", "8f", 0.1244, 0.4998, 0.8519], ["F", "8f", 0.151, 0.193, 0.8623], ["F", "8f", 0.1947, 0.1785, 0.3428]], "relaxed_in": "r²SCAN", "starting_structure": "a calculated one from the Alexandria database"}, "values": {"electron_mass_mₑ": 44, "electron_masses_by_direction_mₑ": {"along b": 21, "along a": 49, "along c": "over 50"}, "electron_density_of_states_mass_mₑ": 21, "effective_density_of_conduction_states_at_300_K_per_cm3": 2.3e+21, "conduction_bottom_at": "zone-boundary point k = (0, 1, 0.5)", "distance_to_the_next_conduction_band_of_its_spin_eV": 1.6, "hole_mass_mₑ": 6.6, "hole_masses_by_direction_mₑ": {"at 8° from [10−1]": 3.8, "along b": 6.2, "at 26° from [101]": 33}, "hole_density_of_states_mass_mₑ": 7.7, "effective_density_of_valence_states_at_300_K_per_cm3": 5.3e+20, "valence_top_at": "Γ", "distance_to_the_next_valence_band_of_its_spin_eV": 0.05}, "ground_state": {"method": "r²SCAN", "program": "dft", "energy_above_hull_meV_per_atom": 34, "magnetic_order": "antiferromagnetic", "kind_of_order_is_decided_in_this_method": false}, "notes_on_the_results": {"notes": ["Electrons, whose edge lies at the zone-boundary point k = (0, 1, 0.5): 21.3 mₑ along b, 48.9 along a and 3500 along c, with a harmonic mean of 44.3. Their density-of-states mass, with all bands and valleys, is 20.5 mₑ. At the edge's own wavevector, the next band of its spin lies 4.42 eV higher. Among the states within 0.1 eV of the edge, that vertical distance falls to about 1.60 eV.", "HSE06 puts the valence top near k = (0.2, 0, 0.25), so the holes' masses may differ from these.", "The gap of these bands, 0.91 eV, is well under HSE06's, 3.34, but HSE06 can overstate the gaps of such compounds, so either may be the nearer.", "The remaining notes are on the crystal's structure and ground state.", "The crystal's relaxation began in space group P-31c with 18 atoms in the primitive cell, and didn't keep that symmetry.", "The magnetic order is undecided, since the lowest states are too close to rank with confidence.", "The gap depends on the order: in r²SCAN and on the same k-points, another state, with a net moment of 1.0 μB per formula unit, has a gap that is 0.08 eV narrower.", "Against the structure on which the magnetic orders were first compared, the lowest one's relaxation strains the crystal by up to 4.0% and shifts atoms by up to 0.14 Å.", "Without a U, the gap in r²SCAN of a compound with moments on an open d shell can be several times too narrow."]}, "run_times": {"this_property": ["r²SCAN single point with band energies, 5 runs (18 atoms, 180 k-points, spin-polarised): from 39 s (bands at 36 k-points) to 98 s (bands at 320 k-points) on 16 vCPUs (AMD EPYC), summing to 6.0 min.", "BoltzTraP2, band interpolation and Boltzmann transport (18 atoms, 12 bands, 353 irreducible k-points): 8 s on 4 vCPUs (Intel Xeon).", "Together these used 97 vCPU-minutes."]}}